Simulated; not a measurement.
{"formula": "Na2SrGeS4", "space_group": "R3c", "property": "relaxed structure and ground state", "method": {"name": "PBE0", "program": "dft", "in_general": "The crystal is relaxed with density functional theory in a plane-wave PAW code, using PBE0, a hybrid functional with a quarter of exact exchange, with spin. DFT starts from a learned potential's guess (PET-MAD or PET-OMat) where that lies near the starting structure, and from the starting structure too where the guess goes far. A few collinear magnetic orders are tried wherever a moment survives, and the relaxation keeps the starting symmetry unless such an order lowers it. All this is at 0 K, for perfectly ordered crystals, without zero-point energy, spin–orbit coupling, a Hubbard U or long-range dispersion forces. Here r²SCAN relaxes each crystal first and searches its magnetic orders. PBE0 then relaxes it again on a coarser k-mesh, and its energy is corrected to the usual mesh by the change that r²SCAN shows between the two. In HSE06, where we tested it, that leaves an error of about 2 meV per atom in an insulator, and up to 20 in a metal. Where both functionals give a crystal no moments and a gap of over 0.15 eV, and r²SCAN shows that the coarser mesh displaces its structure, that is corrected in the same way.", "caveats": ["PBE0 is meant for wide gaps. In our tests, those that it put under 5 eV were 0.5 eV too wide on average, though ZnO's and AgCl's were a little too narrow."]}, "values": {"volume_Å3_per_atom": 23.6, "density_g_per_cm3": 2.94, "formation_energy_eV_per_atom": -1.318, "band_gap_eV": 4.53, "least_direct_gap_eV": 4.53, "magnetic_order": "none"}, "structure": {"cell": {"a": 23.743, "c": 6.961}, "sites": [["Na", "18b", 0.0071, 0.465, 0], ["Na", "18b", 0.0682, 0.3581, 0.8089], ["Sr", "18b", 0.1448, 0.0108, 0.2702], ["Ge", "18b", -0.0003, 0.1909, 0.774], ["S", "18b", 0.0017, 0.2525, 0.5297], ["S", "18b", 0.0085, 0.107, 0.6777], ["S", "18b", 0.0731, 0.2531, 0.9884], ["S", "18b", 0.1856, 0.4266, 0.6065]], "relaxed_in": "PBE0", "starting_structure": "a measured one from the Crystallography Open Database", "before_relaxation": {"space_group": "R3c", "cell": {"a": 23.543, "c": 6.946}, "sites": [["Na", "18b", 0.0043, 0.465, 0], ["Na", "18b", 0.0636, 0.3544, 0.8247], ["Sr", "18b", 0.1475, 0.0087, 0.2852], ["Ge", "18b", 0.0008, 0.1892, 0.7867], ["S", "18b", 0.0023, 0.2504, 0.5418], ["S", "18b", 0.0067, 0.1022, 0.6912], ["S", "18b", 0.0779, 0.2486, 0.9951], ["S", "18b", 0.1849, 0.4273, 0.6203]]}}, "measured": ["Measured at an unlisted temperature: a = 23.543 Å and c = 6.946 Å (Wu et al., Chemical Science, 2019; COD 1550650). The relaxed volume is 1.9% larger. In the measured cell, the relaxed fractional coordinates put every atom within 0.20 Å of its measured place. One Na atom's 2 nearest Na in the measured crystal lie at a mean of 3.26 Å, and in the relaxed one the same atoms lie at a mean of 3.38 Å. Either the calculation or the measurement may be at fault, since published coordinates are often much less sure than the cell."], "notes_on_the_results": {"notes": ["Relaxed Na₂SrGeS₄: space group R3c, 48 atoms in the primitive cell, 23.60 Å³ per atom, 2.94 g/cm³", "Neighbours: Na1 has 6 S at 2.82 to 3.04 Å [NaS₆ octahedron, angles 77 to 99°]. Na2 has 6 S at 2.81 to 3.33 Å. Sr has 7 S at 2.99 to 3.23 Å. Ge has 4 S (2 at 2.21, 1 at 2.22 and 1 at 2.23 Å) [GeS₄ tetrahedron, angles 103 to 114°]. S1 has 1 Ge at 2.23 Å, 5 Na (4 at 2.89 to 2.97 and 1 at 3.33 Å) and 1 Sr at 3.23 Å. S2 has 1 Ge at 2.21 Å and 3 Sr (1 at 2.99, 1 at 3.04 and 1 at 3.06 Å). S3 has 1 Ge at 2.21 Å, 4 Na at 2.84 to 3.11 Å and 1 Sr at 3.19 Å. S4 has 1 Ge at 2.22 Å, 3 Na (1 at 2.81, 1 at 2.82 and 1 at 3.04 Å) and 2 Sr at 3.12 and 3.13 Å. The shortest Na–Na distance is 3.38 Å, Na–Ge 3.43 Å, Sr–Ge 3.67 Å and Na–Sr 3.68 Å.", "DFT ends in this structure both from the starting structure and from a learned potential's guess. Those two relaxations were in r²SCAN, from whose result PBE0 went on.", "Formation energy: −1.318 eV per atom, from bcc Na (space group Im-3m), fcc Sr (space group Fm-3m), Ge (space group Fd-3m) and orthorhombic S₈ (space group Fddd).", "Magnetism: no moments.", "r²SCAN had relaxed the crystal to 23.42 Å³ per atom.", "Band gap (PBE0): 4.53 eV, direct, at Γ. On this structure r²SCAN's gap is 3.19 eV, and direct. PBE0 is meant for wide gaps. In our tests, those that it put under 5 eV were 0.5 eV too wide on average, though ZnO's and AgCl's were a little too narrow."]}, "run_times": {"this_calculation": ["The learned potential PET-MAD, first guess at the structure, which DFT may not use (48 atoms): 16 s on 4 vCPUs (Intel Xeon).", "r²SCAN single point, 4 runs (48 atoms): from 26 s (8 k-points, spin-polarised) to 71 s (54 k-points) on 16 vCPUs, summing to 2.7 min.", "r²SCAN single point (48 atoms, 4 k-points): 38 s on 4 vCPUs (Intel Xeon).", "r²SCAN relaxation, 2 runs (48 atoms, 5 steps): 48 s (7 k-points) and 55 s (8 k-points) on 16 vCPUs (Intel Xeon).", "PBE0 relaxation (48 atoms, 4 k-points, 5 steps): 81 s on 32 vCPUs (AMD EPYC).", "r²SCAN single point with band energies, 2 runs (48 atoms, 8 k-points): 37 s (bands at 3 k-points) and 74 s (bands at 26 k-points) on 16 vCPUs (Intel Xeon).", "PBE0 single point with band energies (48 atoms, 5 k-points, bands at 2 k-points): 55 s on 32 vCPUs (AMD EPYC).", "Together these used 2.9 vCPU-hours."]}}